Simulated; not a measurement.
{"formula": "KLiZrO3", "space_group": "Cmcm", "property": "orbital make-up of the electronic states", "method": {"name": "r²SCAN, with Löwdin's projections of the states", "program": "our DFT code", "known_error": "In our tests on 61 crystals, our DFT code and VASP agreed within 0.05 eV on a centre and 1 point on a share nine times in ten, but another choice of orbitals often changes a share by 10 to 60% of itself, and typically moves a centre by 0.1 eV, or by 0.3 for an early metal's d and 0.7 for a metal's p."}, "notes": ["Our DFT code projects the states on free atoms' orbitals, made orthogonal by Löwdin's method, and our own script averages over energy, so counts and shares are approximate.", "A shell's centre is the mean energy of the middle 80% of its filled states, over all its element's atoms, and its marks are the means around their 10% and 90% points. Its count includes its share of the bonds, so a formally empty shell has one too.", "What a shell has below the lowest energy that is counted, as in the 2s bands of N, O and F, is left out, so its count can be short.", "Energies are from the valence-band top, and states are counted down to −12 eV, or −17 for K 3p. A shell may have gaps between its marks, so its centre is a mean and needn't be a level. Weight in a distant band can pull a mark far out, and the centre too.", "The shares of the highest filled and the lowest empty state are means over any states that are degenerate with them. Those within 0.3 eV can differ, since a flatter band nearby can outweigh that state.", "The rest of the states lies in shells that aren't named, such as most elements' outer s, or in no orbital, as between the atoms. Most metals' empty p shells aren't projected on, so their neighbours' counts and shares take in part of that weight.", "The remaining notes are on the crystal's structure and ground state.", "The gap in r²SCAN is typically 20 to 30% too narrow, by our tests."], "values": {"filled_shells": {"K 3p": {"electrons_per_atom": 6.0, "centre_eV": -11.82, "lower_mark_eV": -12.2, "upper_mark_eV": -11.7}, "Zr 4d": {"electrons_per_atom": 1.8, "centre_eV": -2.46, "lower_mark_eV": -3.3, "upper_mark_eV": -1.3}, "O 2p": {"electrons_per_atom": 5.1, "centre_eV": -1.46, "lower_mark_eV": -2.9, "upper_mark_eV": -0.3}}, "shares_within_0.3_eV_of_the_valence_band_top_percent": {"O 2p": 96, "the rest": 3}, "shares_within_0.3_eV_of_the_conduction_band_bottom_percent": {"Zr 4d": 94, "O 2p": 3, "the rest": 3}, "shares_of_the_highest_filled_state_percent": {"O 2p": 98, "the rest": 2}, "shares_of_the_lowest_empty_state_percent": {"Zr 4d": 97, "the rest": 3}}, "structure": {"cell": {"a": 3.271, "b": 11.852, "c": 8.4}, "sites": [["K", "4c", 0, 0.2732, 0.25], ["Li", "4c", 0, 0.553, 0.25], ["Zr", "4a", 0, 0, 0], ["O", "4c", 0, 0.9684, 0.25], ["O", "8f", 0, 0.3903, 0.5446]], "relaxed_in": "r²SCAN", "starting_structure": "a calculated one from the Alexandria database"}, "ground_state": {"method": "r²SCAN", "program": "our DFT code", "energy_above_hull_meV_per_atom": 18, "magnetic_order": "none"}, "notes_on_the_results": {"notes": ["The highest energy at which K 3p holds most of the states is −11.58 eV, and the next band begins 7.90 eV above that."]}, "run_times": {"this_property": ["Our DFT code, r²SCAN single point with density of states (12 atoms, 192 k-points, 2,268-point k-mesh for the density of states): 36 s on 16 vCPUs (Intel Xeon)."]}}